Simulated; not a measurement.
{"formula": "C18H13N5", "space_group": "P-1", "property": "orbital make-up of the electronic states", "method": {"name": "r²SCAN+rVV10, with Löwdin's projections of the states", "program": "our DFT code", "known_error": "In our tests on 61 crystals, our DFT code and VASP agreed within 0.05 eV on a centre and 1 point on a share nine times in ten, but another choice of orbitals often changes a share by 10 to 60% of itself, and typically moves a centre by 0.1 eV, or by 0.3 for an early metal's d and 0.7 for a metal's p."}, "notes": ["Our DFT code projects the states on free atoms' orbitals, made orthogonal by Löwdin's method, and our own script averages over energy, so counts and shares are approximate.", "A shell's centre is the mean energy of the middle 80% of its filled states, over all its element's atoms, and its marks are the means around their 10% and 90% points. Its count includes its share of the bonds, so a formally empty shell has one too.", "What a shell has below the lowest energy that is counted, as in the 2s bands of N, O and F, is left out, so its count can be short.", "Energies are from the valence-band top, and states are counted down to −12 eV. A shell may have gaps between its marks, so its centre is a mean and needn't be a level. Weight in a distant band can pull a mark far out, and the centre too.", "The shares of the highest filled and the lowest empty state are means over any states that are degenerate with them. Those within 0.3 eV can differ, since a flatter band nearby can outweigh that state.", "The rest of the states lies in shells that aren't named, such as most elements' outer s, or in no orbital, as between the atoms."], "caution": "The crystal's structure or ground state is in some doubt; see the notes after the results.", "structure": {"cell": {"a": 7.183, "b": 7.982, "c": 13.147, "alpha": 74.28, "beta": 88.42, "gamma": 80.87}, "sites": [["C", "2i", -0.0046, 0.1262, 0.2487], ["C", "2i", 0.0004, 0.4369, 0.2324], ["C", "2i", 0.0389, 0.2921, 0.191], ["C", "2i", 0.0371, 0.9786, 0.2068], ["C", "2i", 0.0806, 0.5833, 0.6683], ["C", "2i", 0.0872, 0.8928, 0.6525], ["C", "2i", 0.121, 0.4366, 0.6254], ["C", "2i", 0.1248, 0.7484, 0.6109], ["C", "2i", 0.1226, 0.3112, 0.0901], ["C", "2i", 0.2096, 0.7679, 0.5103], ["C", "2i", 0.3211, 0.7873, 0.9619], ["C", "2i", 0.3913, 0.4007, 0.3573], ["C", "2i", 0.402, 0.059, 0.8417], ["C", "2i", 0.4011, 0.2188, 0.3809], ["C", "2i", 0.4581, 0.7848, 0.7891], ["C", "2i", 0.4525, 0.4898, 0.259], ["C", "2i", 0.474, 0.5998, 0.8136], ["C", "2i", 0.4737, 0.1266, 0.3094], ["H", "2i", 0.0333, 0.5641, 0.1884], ["H", "2i", 0.1222, 1.0196, 0.6093], ["H", "2i", 0.2241, 0.8788, 0.9938], ["H", "2i", 0.25, 0.677, 0.9605], ["H", "2i", 0.3171, 0.1143, 0.8982], ["H", "2i", 0.3358, 0.472, 0.4135], ["H", "2i", 0.3525, 0.147, 0.4566], ["H", "2i", 0.3578, 0.1399, 0.7626], ["H", "2i", 0.4276, 0.526, 0.889], ["H", "2i", 0.444, 0.7363, 1.0152], ["H", "2i", 0.4402, 0.6322, 0.2383], ["H", "2i", 0.4492, 0.9329, 0.1463], ["H", "2i", 0.477, 0.9855, 0.3306], ["N", "2i", 0.0735, 0.8584, 0.1726], ["N", "2i", 0.1547, 0.3173, 0.5903], ["N", "2i", 0.1881, 0.3257, 0.0074], ["N", "2i", 0.2756, 0.7842, 0.4277], ["N", "2i", 0.3724, 0.8784, 0.8563]], "relaxed_in": "r²SCAN+rVV10", "starting_structure": "a measured one from the Crystallography Open Database"}, "values": {"filled_shells": {"C 2p": {"electrons_per_atom": 2.6, "centre_eV": -5.74, "lower_mark_eV": -9.9, "upper_mark_eV": -2.4}, "H 1s": {"electrons_per_atom": 0.7, "centre_eV": -6.03, "lower_mark_eV": -9.6, "upper_mark_eV": -3.4}, "N 2p": {"electrons_per_atom": 3.4, "centre_eV": -4.62, "lower_mark_eV": -6.6, "upper_mark_eV": -2.5}}, "shares_within_0.3_eV_of_the_valence_band_top_percent": {"C 2p": 51, "N 2p": 38, "H 1s": 9, "the rest": 2}, "shares_within_0.3_eV_of_the_conduction_band_bottom_percent": {"C 2p": 66, "N 2p": 31, "H 1s": 1, "the rest": 2}, "shares_of_the_highest_filled_state_percent": {"C 2p": 49, "N 2p": 40, "H 1s": 9, "the rest": 2}, "shares_of_the_lowest_empty_state_percent": {"C 2p": 65, "N 2p": 32, "the rest": 2}}, "ground_state": {"method": "r²SCAN+rVV10", "program": "our DFT code", "energy_above_hull_meV_per_atom": 294, "magnetic_order": "none"}, "notes_on_the_results": {"notes": ["The remaining notes are on the crystal's structure and ground state.", "In our tests on crystals of molecules, so narrow a gap in r²SCAN+rVV10 was typically 25 to 40% narrower than HSE06's, which may itself be too narrow."]}, "run_times": {"this_property": ["Our DFT code, r²SCAN+rVV10 single point with density of states (72 atoms, 48 k-points, 320-point k-mesh for the density of states): 7.7 min on 16 vCPUs (Intel Xeon)."]}}